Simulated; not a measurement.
{"material": "amorphous B₀.₅Si₀.₅O₁.₀₇N₀.₄₆ on Ge", "family": "amorphous insulators on silicon, germanium and other cubic channels", "design": {"channel": "Ge", "host": "B", "guest": "Si", "share": 0.5, "nitrogen": 0.3}, "what": "one cell of amorphous B₀.₅Si₀.₅O₁.₀₇N₀.₄₆", "formula": "B25N23O53Si25", "method": "Quenched from the melt with the learned potential PET-MAD, which also gave the vibrations, and relaxed with its cell in r²SCAN (our DFT code). The gap with vibrations is from one snapshot, so its difference from the gap at rest is noisy. A gap is at Γ. It passes over one filled level for every 20 anions, and up to as many empty ones that are spread over fewer than ten atoms. The optical permittivity is from r²SCAN in VASP.", "check_against_measurements": {"summary": "This method failed its check, against internal photoemission from one group on 12 channels and photoemission from seven groups on silicon. Between channels, a change in the insulator's conduction edge over the channel's valence edge was 0.68 eV off (root mean square), where 0.5 was allowed and predicting no change gives 0.70. A change of insulator was 0.69 eV off for electrons, against 0.64, and 0.87 for holes, against 0.92. Without silica, both were about twice as far off as predicting no change. Against internal photoemission, the conduction edges of insulators other than silica lay 0.5 eV too low on silicon, on average, and 0.5 eV too high on germanium. Barriers for holes were 0.7 eV too high on average, and Al₂O₃'s and HfO₂'s on silicon 0.9 to 2.3 eV too high. Nine of the alloy channels weren't compared, SiGe among them. The channel's gap, which the barrier for electrons subtracts, is unchecked, as are the density, the permittivity and the bonds.", "properties": {}}, "caveats": ["By our own rule, a cell is partly crystallised if its cations' strongest Bragg peak is over half a perfect crystal's. Glassy ones have 0.15 to 0.4 of it, and some lie between.", "The hybrid's gaps of these glasses can miss those of real films by about 2 eV either way. Silica's is 9.9 eV against a measured 8.9 (Afanas'ev and Stesmans, 2000)."], "quench_ps": 13.8, "partly_crystallised": false, "density_g_cm3": 2.109, "optical_permittivity_zz": 2.482, "gap_ev": {"r2scan": 4.809, "hse06": 5.742, "dielectric_dependent_pbe0": 7.834, "dielectric_dependent_pbe0_with_vibrations": 7.715}, "cations": {"B": {"anions_around": 2.84, "median_bond_angstrom": 1.382}, "Si": {"anions_around": 4.0, "median_bond_angstrom": 1.635}}, "largest_force_left_ev_angstrom": 0.046, "structure_from_learned_potential": {"lattice_angstrom": [[11.91, 0.0, 0.0], [0.0, 11.91, 0.0], [0.0, 0.0, 11.91]], "sites_fractional": [["Si", 0.6083, 0.7945, 0.2763], ["N", 0.0779, 0.8569, 0.2923], ["O", 0.7182, 0.1382, 0.4077], ["O", 0.9494, 0.2874, 0.9714], ["O", 0.7668, 0.3253, 0.5018], ["B", 0.637, 0.0688, 0.1213], ["O", 0.2313, 0.8719, 0.4336], ["Si", 0.0828, 0.6432, 0.7691], ["O", 0.2154, 0.3706, 0.2135], ["B", 0.5871, 0.8919, 0.4782], ["Si", 0.8685, 0.7579, 0.8829], ["N", 0.2682, 0.3193, 0.8358], ["O", 0.8777, 0.9196, 0.5987], ["B", 0.686, 0.4046, 0.5111], ["O", 0.8241, 0.8185, 0.9931], ["B", 0.4454, 0.1429, 0.0133], ["B", 0.0731, 0.1213, 0.3627], ["N", 0.074, 0.7541, 0.4777], ["B", 0.1142, 0.7506, 0.5862], ["B", 0.1325, 0.8274, 0.3954], ["B", 0.4932, 0.4643, 0.8169], ["B", 0.8526, 0.2283, 0.0376], ["N", 0.7905, 0.6408, 0.857], ["Si", 0.8139, 0.8362, 0.5125], ["Si", 0.943, 0.3179, 0.8324], ["O", 0.5737, 0.6791, 0.9404], ["O", 0.1891, 0.0033, 0.8895], ["B", 0.484, 0.1813, 0.1988], ["Si", 0.9747, 0.0523, 0.1518], ["O", 0.5752, 0.9973, 0.5366], ["B", 0.3027, 0.3076, 0.1982], ["O", 0.3837, 0.6536, 0.0679], ["O", 0.343, 0.6634, 0.4947], ["O", 0.8744, 0.7115, 0.5225], ["N", 0.3647, 0.1202, 0.7608], ["O", 0.301, 0.0157, 0.5874], ["O", 0.0367, 0.2737, 0.1438], ["Si", 0.255, 0.0037, 0.4606], ["B", 0.5015, 0.381, 0.6381], ["O", 0.6918, 0.9916, 0.0532], ["Si", 0.3253, 0.0195, 0.8636], ["N", 0.0172, 0.4411, 0.2954], ["O", 0.4825, 0.8324, 0.4934], ["Si", 0.0891, 0.3315, 0.2567], ["Si", 0.3938, 0.2514, 0.8165], ["N", 0.6804, 0.4835, 0.0041], ["O", 0.474, 0.5438, 0.3584], ["N", 0.7534, 0.2799, 0.0493], ["N", 0.4695, 0.3627, 0.7562], ["O", 0.3016, 0.6491, 0.2721], ["O", 0.899, 0.1281, 0.0682], ["N", 0.079, 0.3212, 0.7999], ["B", 0.3527, 0.0205, 0.6874], ["Si", 0.9482, 0.9254, 0.3013], ["O", 0.2685, 0.4776, 0.4182], ["O", 0.8616, 0.8776, 0.391], ["O", 0.9685, 0.5946, 0.7102], ["O", 0.3728, 0.7522, 0.8755], ["O", 0.1654, 0.5334, 0.783], ["N", 0.2851, 0.8491, 0.1589], ["Si", 0.6693, 0.5865, 0.9159], ["N", 0.1421, 0.2089, 0.9771], ["Si", 0.1878, 0.4019, 0.7452], ["B", 0.6631, 0.4822, 0.6907], ["Si", 0.7557, 0.1919, 0.5264], ["O", 0.427, 0.4015, 0.5562], ["Si", 0.3035, 0.3799, 0.5054], ["O", 0.5538, 0.6295, 0.5436], ["N", 0.3843, 0.243, 0.1785], ["B", 0.5721, 0.1034, 0.5643], ["O", 0.4228, 0.735, 0.6881], ["O", 0.8794, 0.4357, 0.8327], ["N", 0.3448, 0.0718, 0.9973], ["O", 0.7015, 0.81, 0.1774], ["N", 0.6167, 0.4067, 0.6151], ["N", 0.3688, 0.9234, 0.765], ["O", 0.3237, 0.2675, 0.4309], ["Si", 0.4509, 0.7206, 0.5566], ["O", 0.676, 0.4818, 0.4291], ["B", 0.6451, 0.133, 0.318], ["B", 0.7163, 0.3822, 0.0255], ["B", 0.1643, 0.2722, 0.8742], ["Si", 0.4232, 0.1717, 0.4132], ["O", 0.9002, 0.038, 0.7534], ["N", 0.5302, 0.1233, 0.103], ["O", 0.4645, 0.2246, 0.933], ["B", 0.049, 0.256, 0.0336], ["Si", 0.7759, 0.8922, 0.1006], ["O", 0.1002, 0.2328, 0.3479], ["B", 0.0589, 0.7464, 0.9872], ["O", 0.6095, 0.9025, 0.3579], ["O", 0.4286, 0.5264, 0.8861], ["B", 0.9649, 0.6998, 0.4559], ["O", 0.4831, 0.1728, 0.536], ["O", 0.2158, 0.3843, 0.6125], ["O", 0.1332, 0.0642, 0.4439], ["B", 0.8815, 0.1362, 0.6973], ["Si", 0.155, 0.8818, 0.1677], ["O", 0.0847, 0.7874, 0.0791], ["B", 0.987, 0.5372, 0.3275], ["O", 0.8751, 0.8422, 0.7794], ["N", 0.1133, 0.0157, 0.1104], ["Si", 0.1975, 0.075, 0.0087], ["O", 0.6837, 0.8309, 0.5309], ["O", 0.6903, 0.0887, 0.2225], ["Si", 0.5891, 0.5863, 0.4181], ["O", 0.7656, 0.5254, 0.6675], ["Si", 0.4374, 0.6547, 0.9452], ["O", 0.8721, 0.1476, 0.5832], ["O", 0.6489, 0.6809, 0.3433], ["O", 0.6603, 0.1584, 0.618], ["B", 0.3863, 0.8039, 0.772], ["N", 0.1423, 0.7416, 0.6902], ["N", 0.9861, 0.0682, 0.2972], ["Si", 0.3615, 0.7367, 0.1795], ["B", 0.8845, 0.9328, 0.7102], ["O", 0.8697, 0.2296, 0.7647], ["O", 0.9542, 0.6352, 0.3599], ["O", 0.4878, 0.7674, 0.2219], ["Si", 0.8545, 0.5502, 0.7656], ["O", 0.3503, 0.0598, 0.3828], ["N", 0.896, 0.9319, 0.1677], ["N", 0.016, 0.7045, 0.8921], ["N", 0.5297, 0.177, 0.3131], ["O", 0.6052, 0.5154, 0.7917], ["Si", 0.3458, 0.5856, 0.3823]]}, "structure_after_r2scan": {"lattice_angstrom": [[11.825, 0.416, 0.119], [0.416, 11.94, -0.017], [0.119, -0.017, 11.966]], "sites_fractional": [["Si", 0.6141, 0.796, 0.2836], ["N", 0.0846, 0.8607, 0.2888], ["O", 0.708, 0.1461, 0.4045], ["O", 0.9408, 0.283, 0.9608], ["O", 0.776, 0.317, 0.5096], ["B", 0.6326, 0.0715, 0.1226], ["O", 0.2316, 0.8795, 0.4343], ["Si", 0.0805, 0.6448, 0.7697], ["O", 0.1829, 0.373, 0.22], ["B", 0.6031, 0.8899, 0.4936], ["Si", 0.8631, 0.7495, 0.8888], ["N", 0.2738, 0.3245, 0.8438], ["O", 0.8931, 0.8895, 0.6015], ["B", 0.6992, 0.4064, 0.5169], ["O", 0.825, 0.8127, 0.0007], ["B", 0.4467, 0.1402, 0.0101], ["B", 0.054, 0.1236, 0.362], ["N", 0.0905, 0.7499, 0.4666], ["B", 0.1169, 0.7477, 0.5789], ["B", 0.142, 0.8299, 0.3905], ["B", 0.4974, 0.4675, 0.8215], ["B", 0.8446, 0.2233, 0.0253], ["N", 0.7952, 0.6293, 0.8704], ["Si", 0.8293, 0.8204, 0.508], ["Si", 0.947, 0.3095, 0.8204], ["O", 0.572, 0.6866, 0.9361], ["O", 0.1915, 0.0144, 0.888], ["B", 0.468, 0.1818, 0.2012], ["Si", 0.9695, 0.0537, 0.1482], ["O", 0.6221, 0.9941, 0.5522], ["B", 0.2765, 0.3095, 0.2052], ["O", 0.3938, 0.6587, 0.0724], ["O", 0.357, 0.6838, 0.4903], ["O", 0.8958, 0.694, 0.4975], ["N", 0.3685, 0.1237, 0.7562], ["O", 0.2812, 0.0253, 0.5903], ["O", 0.0174, 0.2682, 0.1387], ["Si", 0.2398, 0.0112, 0.4632], ["B", 0.5172, 0.378, 0.6436], ["O", 0.6908, 0.993, 0.0536], ["Si", 0.3277, 0.0268, 0.8587], ["N", 0.9642, 0.4332, 0.2846], ["O", 0.4936, 0.852, 0.5281], ["Si", 0.0565, 0.3287, 0.253], ["Si", 0.401, 0.2529, 0.8153], ["N", 0.6675, 0.4858, 0.0119], ["O", 0.4919, 0.5458, 0.364], ["N", 0.7412, 0.2746, 0.0378], ["N", 0.4782, 0.3659, 0.7604], ["O", 0.3141, 0.6544, 0.2763], ["O", 0.8952, 0.123, 0.0562], ["N", 0.0839, 0.3321, 0.8047], ["B", 0.3468, 0.0256, 0.6819], ["Si", 0.9487, 0.9273, 0.2989], ["O", 0.2901, 0.49, 0.4315], ["O", 0.867, 0.88, 0.3919], ["O", 0.971, 0.5876, 0.7183], ["O", 0.3665, 0.7616, 0.8789], ["O", 0.1723, 0.5393, 0.792], ["N", 0.2932, 0.8554, 0.1585], ["Si", 0.6681, 0.5853, 0.9201], ["N", 0.1431, 0.2168, 0.9795], ["Si", 0.1936, 0.408, 0.7527], ["B", 0.6654, 0.4969, 0.6909], ["Si", 0.7455, 0.1882, 0.5252], ["O", 0.445, 0.3755, 0.5577], ["Si", 0.3168, 0.3836, 0.5131], ["O", 0.5637, 0.6372, 0.5438], ["N", 0.3628, 0.2433, 0.1852], ["B", 0.5722, 0.0962, 0.5648], ["O", 0.417, 0.7306, 0.6927], ["O", 0.8628, 0.4184, 0.8055], ["N", 0.3478, 0.0746, 0.9925], ["O", 0.7069, 0.8171, 0.1859], ["N", 0.6265, 0.4181, 0.6193], ["N", 0.367, 0.9271, 0.7591], ["O", 0.3154, 0.2707, 0.4393], ["Si", 0.4582, 0.7315, 0.5631], ["O", 0.6966, 0.4833, 0.435], ["B", 0.6355, 0.1359, 0.3172], ["B", 0.7047, 0.3811, 0.024], ["B", 0.1693, 0.2802, 0.8799], ["Si", 0.4092, 0.1645, 0.4133], ["O", 0.8855, 0.0173, 0.7522], ["N", 0.5222, 0.1255, 0.1058], ["O", 0.4718, 0.2161, 0.9281], ["B", 0.0391, 0.2567, 0.0287], ["Si", 0.7781, 0.8938, 0.1048], ["O", 0.076, 0.2337, 0.3464], ["B", 0.0615, 0.754, 0.9831], ["O", 0.6071, 0.899, 0.3712], ["O", 0.4294, 0.5338, 0.8893], ["B", 0.9916, 0.6926, 0.435], ["O", 0.4666, 0.1323, 0.5311], ["O", 0.2281, 0.3959, 0.6209], ["O", 0.1117, 0.0679, 0.447], ["B", 0.8806, 0.1147, 0.6925], ["Si", 0.16, 0.8865, 0.164], ["O", 0.0953, 0.7945, 0.0707], ["B", 0.9775, 0.5353, 0.3089], ["O", 0.8495, 0.8271, 0.7811], ["N", 0.1129, 0.0199, 0.1079], ["Si", 0.1994, 0.0795, 0.01], ["O", 0.699, 0.8122, 0.5299], ["O", 0.6854, 0.0907, 0.222], ["Si", 0.6048, 0.5889, 0.4207], ["O", 0.761, 0.5496, 0.6661], ["Si", 0.4369, 0.6622, 0.946], ["O", 0.8536, 0.1212, 0.5821], ["O", 0.6621, 0.6791, 0.3431], ["O", 0.6361, 0.1796, 0.6094], ["B", 0.3813, 0.8073, 0.7727], ["N", 0.1304, 0.739, 0.6847], ["N", 0.9748, 0.0704, 0.2933], ["Si", 0.3717, 0.741, 0.1844], ["B", 0.8754, 0.9116, 0.711], ["O", 0.902, 0.2093, 0.7514], ["O", 0.9972, 0.6376, 0.3326], ["O", 0.4954, 0.769, 0.23], ["Si", 0.853, 0.547, 0.7635], ["O", 0.3287, 0.0653, 0.3792], ["N", 0.8977, 0.9334, 0.1661], ["N", 0.0146, 0.7089, 0.8932], ["N", 0.5154, 0.1741, 0.3139], ["O", 0.608, 0.5185, 0.7962], ["Si", 0.3618, 0.5942, 0.3875]]}, "run_times": ["r²SCAN and HSE06 on the channel's crystal in our DFT code (8 atoms): 44 s on 16 vCPUs (Intel Xeon).", "melt, quench and vibrations of the glass with PET-MAD, 6 runs (126 atoms): 2,983 to 3,091 s each on 4 vCPUs (AMD EPYC).", "r²SCAN relaxation of the glass in our DFT code, 6 runs (126 atoms): 103 to 476 s each on 16 vCPUs (AMD EPYC).", "levels of the glass in our DFT code, once with HSE06 and twice with dielectric-dependent PBE0, 6 runs (126 atoms): 282 to 423 s each on 16 vCPUs (AMD EPYC, Intel Xeon).", "melt and quench of the insulator on the channel with PET-MAD, 10 runs (263 atoms): 707 to 1,778 s each on 16 vCPUs (AMD EPYC, Intel Xeon).", "r²SCAN relaxation of the stack in our DFT code, 10 runs (263 atoms): 306 to 1,184 s each on 16 vCPUs (AMD EPYC, Intel Xeon)."]}